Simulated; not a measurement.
{"formula": "Y6Ge2AsS3", "space_group": "C2/m", "property": "plasma frequency and Fermi velocity", "method": {"name": "r²SCAN", "program": "The DFT code and BoltzTraP2 26.3.1", "known_error": "In our tests on 28 metals, its plasma frequencies missed the measured ones by 13% in the median and were mostly too high, most of all in the magnets Fe and FeSn, at 1.7 and 2.6 times the measured."}, "notes": ["BoltzTraP2 interpolated the bands from 205 irreducible k-points. The sums over the Fermi surface are at 300 K, without spin–orbit coupling. The plasma frequency is Drude's, unscreened. All electrons are taken to have one mean free path λ, which isn't calculated. Correlations that make electrons heavier are left out."], "values": {"plasma_frequency_eV": 3.22, "rms_fermi_velocity_1e5_m_per_s": 7.33, "resistivity_times_mean_free_path_1e-16_ohm_m2": 35.7, "lowest_plasma_frequency_eV": 2.77, "highest_plasma_frequency_eV": 3.52, "resistivity_times_mean_free_path_along_best_axis_1e-16_ohm_m2": 30.9, "resistivity_times_mean_free_path_along_worst_axis_1e-16_ohm_m2": 45.7}, "structure": {"cell": {"a": 17.618, "b": 4.053, "c": 8.08, "beta": 102.98}, "sites": [["Y", "4i", 0.1668, 0, 0.0876], ["Y", "4i", 0.1675, 0, 0.5811], ["Y", "4i", 0.4978, 0, 0.7498], ["Ge", "4i", 0.3337, 0, 0.6675], ["As", "2a", 0, 0, 0], ["S", "2c", 0, 0, 0.5], ["S", "4i", 0.3347, 0, 0.1659]], "relaxed_in": "r²SCAN", "starting_structure": "a calculated one from the Alexandria database"}, "ground_state": {"method": "r²SCAN", "program": "dft", "energy_above_hull_meV_per_atom": 16, "magnetic_order": "none"}, "notes_on_the_results": {"notes": ["The plasma frequency is 3.52 eV along b, 3.33 normal to the ab plane and 2.77 along a, with a root mean square of 3.22. On their own k-mesh, these sums have 0.17 states per eV and atom at the Fermi level.", "The resistivity times λ is 30.9 × 10⁻¹⁶ Ω m² along b, 33.7 at 5° from the normal to the ab plane and 45.7 at 5° from a, with a harmonic mean of 35.7."]}, "run_times": {"this_property": ["r²SCAN single point with band energies, 3 runs (12 atoms, 160 k-points): from 13 s (bands at 205 k-points) to 19 s (bands at 320 k-points) on 16 vCPUs, summing to 47 s.", "BoltzTraP2, band interpolation and Boltzmann transport, 2 runs (12 atoms, 4 bands): 6 s (82 irreducible k-points) and 6 s (205 irreducible k-points) on 4 vCPUs (AMD EPYC).", "Together these used 13 vCPU-minutes."]}}